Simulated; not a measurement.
{"subject": "A step of wet etching: the Si–N bond of Si(OH)₂F–NHSiH₃, attacked in water by HF, with 3 further water molecules", "context": "The cluster is a free molecule that stands for one site of silicon nitride, with no lattice to hold it. The etchant is met in dilute HF. Clusters and etchants are crossed systematically, so this needn't be a workable etch, and one step's rate isn't a film's etch rate.", "cluster_smiles": "O[Si:1](O)(F)[NH:2][SiH3]", "etchant_smiles": "[FH:3]", "numbered_atoms": "1 is the centre, 2 leaves it, and 3 or an atom like it attacks. Protons on N, O, S and halogens are free to move, so the names are of the starting forms.", "total_charge": 0, "method": {"search": "A learned potential (OrbMol-v2), with a correction for the solvent that we fitted to DFT, searched at random for the complexes, intermediates and saddles, with protons passing directly or by way of the other molecules. It kept only paths on which the named etchant breaks the named bond, though a water may bind the centre too, and which leave the cluster's other bonds whole. So an attack by another of the molecules, on another bond or on a capping group may be faster. Most of that search ran on a quicker network that we taught to copy the potential, which then refined the lowest. All structures are closed shells, so no path by way of radicals, or of the solid's own electrons and holes, was searched.", "structures_and_vibrations": "B3LYP-D4 in PySCF, in a C-PCM continuum of water with SMD's radii (but at least 2 Å for metals), then converged the lowest candidates, followed each saddle downhill to both its ends by relaxations in short steps, and gave the vibrations, by differences of its forces. Its basis is def2-SVP on H to F, and def2-TZVP on heavier atoms without the main groups' f functions, with diffuse functions on N, chalcogens and halogens. Every structure, vibration and energy here is from DFT or beyond. ", "energies": "Final energies are single points by PySCF, in the def2-TZVPD basis with density fitting, in SMD's continuum of water at 25 °C, with SMD18's radii for Br and I and at least 2 Å for each metal. Elements past Kr have def2's scalar-relativistic core potentials, and there is no other relativity, no spin–orbit coupling and no counterpoise correction. The second continuum is C-PCM, with 1.2 times the van der Waals radii (1.32 Å for H, and at least 2.4 Å for metals) and no surface tensions. The values in a vacuum are on the same structures. There most ions with two or more negative charges don't bind their last electrons, which only the basis holds in. CCSD(T) is a composite estimate of its basis limit in a vacuum, with ωB97M-V's solvation energy added: Hartree–Fock in quadruple zeta, MP2's correlation extrapolated from triple and quadruple zeta (both by PySCF), and Psi4's DLPNO-CCSD(T) less its local MP2 in triple zeta, with its normal cut-offs, but for a tight one on pairs and looser ones on triples. The bases are jun-cc-pV(n+d)Z for H, B to F and Al to Cl, cc-pwCVnZ for the d block, and aug-cc-pwCVnZ less its highest diffuse shell for the heavier p block, with core potentials from Cu on. The d block's outer cores and the heavier p block's d shells are correlated, and other cores are frozen. On 14 small reactions of ours, the local approximation was 0.014 eV (0.6% of their mean size) from canonical CCSD(T) on average, and at most 0.04 eV (3%), and bound every complex a little too weakly.", "charges_and_bond_orders": "Charges, Wiberg's bond orders (both in intrinsic atomic orbitals) and frontier levels are ωB97M-V's in SMD. Atoms are numbered by their lines in that point's own structure, and angles are in degrees.", "free_energies": "A free energy adds to each method's energy the zero-point and thermal terms of a rigid rotor and harmonic oscillator, with Grimme's free-rotor entropy for soft modes, at 1 mol/L. Each state is the lowest arrangement that was found for it, with no symmetry number or entropy of conformers, so values are for one bond. Changes of conformer and of hydrogen bonds, the moves of protons away from an intermediate's centre or within the reactants' and products' complexes, and a metal's uptake of water are all taken to be fast.", "barriers_and_rates": "The barrier is the largest rise in free energy along the path, from the separate reactants, their complex, or any intermediate that is reached before that rise's top. B3LYP-D4, with estimated thermal terms, judges which minima off the path are so reached. But where such a minimum seemed deep enough to raise the barrier, and its way in lay within about 30 kJ/mol of that top, ωB97M-V at 25 °C settles it for all methods. Every method's barrier is along the path that is lowest by ωB97M-V, which needn't be its own lowest. Rates are Eyring's, with no tunnelling or recrossing. The continuum is that of pure water at 25 °C at every temperature, which is a rough stand-in for a hot or concentrated bath, and its own entropy is counted in the energy. Bringing molecules together costs a gas's entropy here, so a barrier from the separate reactants probably grows too fast with temperature, by roughly 15 kJ/mol in 100 K, and these rates give no reliable activation energy."}, "known_errors": "These calculations missed their check against measurements, in every method. On 31 measured rates of molecules in water, ωB97M-V's barriers are 13 kJ/mol (17%) off on average, which is over a hundredfold in rate. It orders 49 of 53 clearly different pairs of molecules' rates rightly, but its differences are about as far off as the measured ones are large. Against 19 etch rates of Si, Ge and their compounds, each taken as one site's barrier, it's 27 kJ/mol (30%) off, and orders only 16 of 21 clear pairs rightly, so it doesn't predict selectivities. Its 22 activation energies are 30 kJ/mol (51%) too low on average. No molecule tested an oxidation, fluoride's attack on Si, or any bond of Si or Ge but Si–O, and nothing tested HfO₂, ZrO₂, a low-k film or any III–V compound but AlN. For Si–N bonds, ωB97M-V's barriers are 38 kJ/mol (40%) too low on average against six etch rates of silicon nitride, and they wrongly make it faster than silica in dilute HF. In our own tests, three new searches in place of the one, with an earlier and less thorough way of following them up, moved 102 barriers by 4 kJ/mol (6%) on average, 13 of them by over 10, and by at most 26. Converging and vibrating the structures again in a triple-zeta basis on every atom moved 21 smaller cases' barriers by 1.2 kJ/mol (1.4%) on average, and by at most 4. The forces leave out the grid's response. Adding it, on a finer grid, moved 34 structures' free energies by 0.3 kJ/mol on average (0.4% of a typical barrier), and by at most 3.", "separate_reactants": {"about": "The zero of every level is the cluster alone at 1 mol/L, and the etchant together with its waters at 1 mol/L, each in the continuum.", "cluster": {"centre": "Si2", "centre's_charge": 1.97, "centre's_neighbours": [{"atoms": "Si2–N5", "group": "NH(Si), which leaves", "length_ang": 1.689, "bond_order": 0.81, "charge": -1.22, "hydrogen_bonds_accepted": 0}, {"atoms": "Si2–O1", "group": "OH", "length_ang": 1.632, "bond_order": 0.77, "charge": -0.91, "hydrogen_bonds_accepted": 0, "angle_from_the_leaving_atom": 114}, {"atoms": "Si2–O3", "group": "OH", "length_ang": 1.63, "bond_order": 0.76, "charge": -0.91, "hydrogen_bonds_accepted": 0, "angle_from_the_leaving_atom": 106}, {"atoms": "Si2–F4", "group": "F", "length_ang": 1.616, "bond_order": 0.61, "charge": -0.59, "hydrogen_bonds_accepted": 0, "angle_from_the_leaving_atom": 113}], "highest_filled_eV": -10.157, "lowest_empty_eV": 0.668}, "etchant_with_its_waters": {"molecules": "HF + 3 H₂O", "highest_filled_eV": -11.694}}, "mechanism": "associative: the centre takes a new group, and the bond breaks afterwards", "lowest_path_found": [{"point": "the reactants' complex", "molecules": "Si₂H₆NO₂F + HF + 3 H₂O", "free_energy_at_25_C_kJ_per_mol": {"ωB97M-V": 20.0, "PBE0-D3(BJ)": 11.3, "r²SCAN-D4": 10.7, "LC-ωPBE-D3(BJ)": 17.5, "CCSD(T)": 24.3, "ωB97M-V in C-PCM": 24.4}, "energy_without_thermal_terms_by_ωB97M-V_kJ_per_mol": -34.8, "centre": "Si2", "centre's_charge": 1.95, "centre's_neighbours": [{"atoms": "Si2–N5", "group": "NH(Si), which leaves", "length_ang": 1.716, "bond_order": 0.75, "charge": -1.2, "hydrogen_bonds_accepted": 1}, {"atoms": "Si2–O1", "group": "OH", "length_ang": 1.619, "bond_order": 0.8, "charge": -0.93, "hydrogen_bonds_accepted": 0, "angle_from_the_leaving_atom": 113}, {"atoms": "Si2–O3", "group": "OH", "length_ang": 1.619, "bond_order": 0.79, "charge": -0.93, "hydrogen_bonds_accepted": 0, "angle_from_the_leaving_atom": 110}, {"atoms": "Si2–F4", "group": "F", "length_ang": 1.616, "bond_order": 0.61, "charge": -0.59, "hydrogen_bonds_accepted": 0, "angle_from_the_leaving_atom": 109}]}, {"point": "saddle 1", "what": "Between the two ends of its descents, Si2–F7 forms, H17 moves from F7 to O8 and H18 moves from O8 to O10.", "unstable_mode_per_cm": "153i", "that_mode_mostly_changes": ["Si2–F7", "F7–H17"], "free_energy_at_25_C_kJ_per_mol": {"ωB97M-V": 40.9, "PBE0-D3(BJ)": 41.6, "r²SCAN-D4": 33.2, "LC-ωPBE-D3(BJ)": 41.7, "CCSD(T)": 51.9, "ωB97M-V in C-PCM": 51.8}, "energy_without_thermal_terms_by_ωB97M-V_kJ_per_mol": -18.8, "centre": "Si2", "centre's_charge": 1.93, "centre's_neighbours": [{"atoms": "Si2–N5", "group": "NH(Si), which leaves", "length_ang": 1.721, "bond_order": 0.74, "charge": -1.19, "hydrogen_bonds_accepted": 1}, {"atoms": "Si2–O1", "group": "OH", "length_ang": 1.642, "bond_order": 0.75, "charge": -0.91, "hydrogen_bonds_accepted": 0, "angle_from_the_leaving_atom": 117}, {"atoms": "Si2–O3", "group": "OH", "length_ang": 1.643, "bond_order": 0.75, "charge": -0.91, "hydrogen_bonds_accepted": 0, "angle_from_the_leaving_atom": 118}, {"atoms": "Si2–F4", "group": "F", "length_ang": 1.632, "bond_order": 0.58, "charge": -0.61, "hydrogen_bonds_accepted": 0, "angle_from_the_leaving_atom": 101}, {"atoms": "Si2–F7", "group": "F", "length_ang": 2.348, "bond_order": 0.14, "charge": -0.62, "hydrogen_bonds_accepted": 1, "angle_from_the_leaving_atom": 80}], "other_changing_bonds": [{"atoms": "F7–H17", "length_ang": 1.26, "bond_order": 0.3}, {"atoms": "O8–H17", "length_ang": 1.108, "bond_order": 0.52}, {"atoms": "O8–H18", "length_ang": 1.041, "bond_order": 0.62}, {"atoms": "O10–H18", "length_ang": 1.492, "bond_order": 0.21}]}, {"point": "intermediate 1", "what": "an adduct", "molecules": "Si₂H₆NO₂F₂⁻ + H₃O⁺ + 2 H₂O", "free_energy_at_25_C_kJ_per_mol": {"ωB97M-V": 18.0, "PBE0-D3(BJ)": 19.9, "r²SCAN-D4": 9.9, "LC-ωPBE-D3(BJ)": 21.7, "CCSD(T)": 24.8, "ωB97M-V in C-PCM": 25.6}, "energy_without_thermal_terms_by_ωB97M-V_kJ_per_mol": -54.2, "centre": "Si2", "centre's_charge": 1.91, "centre's_neighbours": [{"atoms": "Si2–N5", "group": "NH(Si), which leaves", "length_ang": 1.724, "bond_order": 0.77, "charge": -1.19, "hydrogen_bonds_accepted": 0}, {"atoms": "Si2–O1", "group": "OH", "length_ang": 1.691, "bond_order": 0.67, "charge": -0.88, "hydrogen_bonds_accepted": 1, "angle_from_the_leaving_atom": 124}, {"atoms": "Si2–O3", "group": "OH", "length_ang": 1.706, "bond_order": 0.63, "charge": -0.86, "hydrogen_bonds_accepted": 1, "angle_from_the_leaving_atom": 122}, {"atoms": "Si2–F4", "group": "F", "length_ang": 1.72, "bond_order": 0.49, "charge": -0.66, "hydrogen_bonds_accepted": 0, "angle_from_the_leaving_atom": 92}, {"atoms": "Si2–F7", "group": "F", "length_ang": 1.739, "bond_order": 0.44, "charge": -0.62, "hydrogen_bonds_accepted": 1, "angle_from_the_leaving_atom": 89}]}, {"point": "saddle 2", "what": "Between the two ends of its descents, H21 moves from O9 to N5.", "unstable_mode_per_cm": "791i", "that_mode_mostly_changes": ["N5–H21", "O9–H21"], "free_energy_at_25_C_kJ_per_mol": {"ωB97M-V": 21.7, "PBE0-D3(BJ)": 19.4, "r²SCAN-D4": 9.6, "LC-ωPBE-D3(BJ)": 21.4, "CCSD(T)": 28.9, "ωB97M-V in C-PCM": 30.0}, "energy_without_thermal_terms_by_ωB97M-V_kJ_per_mol": -44.9, "centre": "Si2", "centre's_charge": 1.92, "centre's_neighbours": [{"atoms": "Si2–N5", "group": "NH(Si), which leaves", "length_ang": 1.801, "bond_order": 0.61, "charge": -1.1, "hydrogen_bonds_accepted": 1}, {"atoms": "Si2–O1", "group": "OH", "length_ang": 1.681, "bond_order": 0.69, "charge": -0.88, "hydrogen_bonds_accepted": 1, "angle_from_the_leaving_atom": 118}, {"atoms": "Si2–O3", "group": "OH", "length_ang": 1.664, "bond_order": 0.74, "charge": -0.91, "hydrogen_bonds_accepted": 0, "angle_from_the_leaving_atom": 120}, {"atoms": "Si2–F4", "group": "F", "length_ang": 1.714, "bond_order": 0.48, "charge": -0.64, "hydrogen_bonds_accepted": 0, "angle_from_the_leaving_atom": 89}, {"atoms": "Si2–F7", "group": "F", "length_ang": 1.733, "bond_order": 0.47, "charge": -0.63, "hydrogen_bonds_accepted": 1, "angle_from_the_leaving_atom": 89}], "other_changing_bonds": [{"atoms": "N5–H21", "length_ang": 1.369, "bond_order": 0.36}, {"atoms": "O9–H21", "length_ang": 1.168, "bond_order": 0.47}]}, {"point": "intermediate 2", "what": "an adduct", "molecules": "Si₂H₇NO₂F₂ + 3 H₂O", "free_energy_at_25_C_kJ_per_mol": {"ωB97M-V": -16.7, "PBE0-D3(BJ)": -11.7, "r²SCAN-D4": -17.8, "LC-ωPBE-D3(BJ)": -14.3, "CCSD(T)": -16.3, "ωB97M-V in C-PCM": -16.8}, "energy_without_thermal_terms_by_ωB97M-V_kJ_per_mol": -83.2, "centre": "Si2", "centre's_charge": 1.96, "centre's_neighbours": [{"atoms": "Si2–N5", "group": "NH₂(Si), which leaves", "length_ang": 1.985, "bond_order": 0.41, "charge": -0.94, "hydrogen_bonds_accepted": 0}, {"atoms": "Si2–O1", "group": "OH", "length_ang": 1.648, "bond_order": 0.73, "charge": -0.9, "hydrogen_bonds_accepted": 1, "angle_from_the_leaving_atom": 87}, {"atoms": "Si2–O3", "group": "OH", "length_ang": 1.66, "bond_order": 0.71, "charge": -0.91, "hydrogen_bonds_accepted": 0, "angle_from_the_leaving_atom": 85}, {"atoms": "Si2–F4", "group": "F", "length_ang": 1.638, "bond_order": 0.58, "charge": -0.6, "hydrogen_bonds_accepted": 0, "angle_from_the_leaving_atom": 87}, {"atoms": "Si2–F7", "group": "F", "length_ang": 1.686, "bond_order": 0.54, "charge": -0.64, "hydrogen_bonds_accepted": 0, "angle_from_the_leaving_atom": 178}], "imaginary_modes_counted_as_real_per_cm": ["9i"]}, {"point": "saddle 3", "what": "Between the two ends of its descents, Si2–N5 breaks.", "unstable_mode_per_cm": "150i", "that_mode_mostly_changes": ["Si2–N5"], "free_energy_at_25_C_kJ_per_mol": {"ωB97M-V": -7.2, "PBE0-D3(BJ)": 0.9, "r²SCAN-D4": -8.2, "LC-ωPBE-D3(BJ)": 0.8, "CCSD(T)": -6.8, "ωB97M-V in C-PCM": -1.6}, "energy_without_thermal_terms_by_ωB97M-V_kJ_per_mol": -74.2, "centre": "Si2", "centre's_charge": 1.98, "centre's_neighbours": [{"atoms": "Si2–N5", "group": "NH₂(Si), which leaves", "length_ang": 2.372, "bond_order": 0.23, "charge": -0.97, "hydrogen_bonds_accepted": 0}, {"atoms": "Si2–O1", "group": "OH", "length_ang": 1.624, "bond_order": 0.79, "charge": -0.93, "hydrogen_bonds_accepted": 0, "angle_from_the_leaving_atom": 87}, {"atoms": "Si2–O3", "group": "OH", "length_ang": 1.624, "bond_order": 0.79, "charge": -0.93, "hydrogen_bonds_accepted": 0, "angle_from_the_leaving_atom": 86}, {"atoms": "Si2–F4", "group": "F", "length_ang": 1.627, "bond_order": 0.59, "charge": -0.59, "hydrogen_bonds_accepted": 0, "angle_from_the_leaving_atom": 79}, {"atoms": "Si2–F7", "group": "F", "length_ang": 1.648, "bond_order": 0.56, "charge": -0.62, "hydrogen_bonds_accepted": 0, "angle_from_the_leaving_atom": 173}]}, {"point": "the products' complex", "molecules": "SiH₃O₃F₂⁻ + SiH₆N⁺ + 2 H₂O", "free_energy_at_25_C_kJ_per_mol": {"ωB97M-V": -39.2, "PBE0-D3(BJ)": -32.9, "r²SCAN-D4": -42.2, "LC-ωPBE-D3(BJ)": -36.0, "CCSD(T)": -36.7, "ωB97M-V in C-PCM": -39.4}, "energy_without_thermal_terms_by_ωB97M-V_kJ_per_mol": -110.7, "centre": "Si2", "centre's_charge": 1.95, "centre's_neighbours": [{"atoms": "Si2–N5", "group": "NH₃(Si), which leaves", "length_ang": 3.79, "bond_order": 0, "charge": -0.8, "hydrogen_bonds_accepted": 0}, {"atoms": "Si2–O1", "group": "OH", "length_ang": 1.672, "bond_order": 0.71, "charge": -0.93, "hydrogen_bonds_accepted": 0}, {"atoms": "Si2–O3", "group": "OH", "length_ang": 1.685, "bond_order": 0.66, "charge": -0.89, "hydrogen_bonds_accepted": 1}, {"atoms": "Si2–F4", "group": "F", "length_ang": 1.732, "bond_order": 0.48, "charge": -0.66, "hydrogen_bonds_accepted": 0}, {"atoms": "Si2–F7", "group": "F", "length_ang": 1.702, "bond_order": 0.48, "charge": -0.64, "hydrogen_bonds_accepted": 0}, {"atoms": "Si2–O9", "group": "OH", "length_ang": 1.684, "bond_order": 0.67, "charge": -0.89, "hydrogen_bonds_accepted": 1}]}], "barrier": {"at_25_C_kJ_per_mol": {"ωB97M-V": 40.9, "PBE0-D3(BJ)": 41.6, "r²SCAN-D4": 33.2, "LC-ωPBE-D3(BJ)": 41.7, "CCSD(T)": 51.9, "ωB97M-V in C-PCM": 51.8}, "range_over_the_methods_kJ_per_mol": 18.7, "that_range_as_percent_of_ωB97M-V's_barrier": 46, "by_ωB97M-V_it_runs": "from the separate reactants to saddle 1", "its_parts_by_ωB97M-V_kJ_per_mol": {"energy_in_a_vacuum": 5.4, "the_continuum": -24.2, "zero_point_energy": 6.5, "thermal_enthalpy": -2.0, "minus_T_times_entropy": 55.2}, "the_same_rise_by_the_structures'_B3LYP-D4_kJ_per_mol": 45.1}, "rates": [{"celsius": 25, "barrier_by_ωB97M-V_kJ_per_mol": 40.9, "log10_of_the_rate_per_second_with_1_mol_per_L_of_etchant": {"ωB97M-V": 5.6, "PBE0-D3(BJ)": 5.5, "r²SCAN-D4": 7.0, "LC-ωPBE-D3(BJ)": 5.5, "CCSD(T)": 3.7, "ωB97M-V in C-PCM": 3.7}, "log10_of_the_dilute_rate_constant_from_the_separate_reactants_by_ωB97M-V_L_per_mol_s": 5.6}, {"celsius": 80, "barrier_by_ωB97M-V_kJ_per_mol": 51.5, "log10_of_the_rate_per_second_with_1_mol_per_L_of_etchant": {"ωB97M-V": 5.2, "PBE0-D3(BJ)": 5.1, "r²SCAN-D4": 6.4, "LC-ωPBE-D3(BJ)": 5.1, "CCSD(T)": 3.6, "ωB97M-V in C-PCM": 3.6}}], "other_minima": [{"point": "intermediate 3", "what": "an adduct", "molecules": "Si₂H₇NO₂F₂ + 3 H₂O", "free_energy_at_25_C_kJ_per_mol": {"ωB97M-V": 7.9, "PBE0-D3(BJ)": 12.6, "r²SCAN-D4": 6.2, "LC-ωPBE-D3(BJ)": 11.5, "CCSD(T)": 9.7, "ωB97M-V in C-PCM": 9.8}, "energy_without_thermal_terms_by_ωB97M-V_kJ_per_mol": -53.8, "centre": "Si2", "centre's_charge": 1.93, "centre's_neighbours": [{"atoms": "Si2–N5", "group": "NH(Si), which leaves", "length_ang": 1.714, "bond_order": 0.78, "charge": -1.2, "hydrogen_bonds_accepted": 0}, {"atoms": "Si2–O1", "group": "OH", "length_ang": 1.676, "bond_order": 0.69, "charge": -0.88, "hydrogen_bonds_accepted": 1, "angle_from_the_leaving_atom": 124}, {"atoms": "Si2–O3", "group": "OH₂", "length_ang": 1.871, "bond_order": 0.42, "charge": -0.72, "hydrogen_bonds_accepted": 0, "angle_from_the_leaving_atom": 90}, {"atoms": "Si2–F4", "group": "F", "length_ang": 1.701, "bond_order": 0.5, "charge": -0.63, "hydrogen_bonds_accepted": 0, "angle_from_the_leaving_atom": 92}, {"atoms": "Si2–F7", "group": "F", "length_ang": 1.638, "bond_order": 0.59, "charge": -0.6, "hydrogen_bonds_accepted": 0, "angle_from_the_leaving_atom": 122}], "imaginary_modes_counted_as_real_per_cm": ["27i"]}], "ways_into_side_wells": [{"from": "the reactants' complex", "to": "an adduct", "point": "saddle 4", "what": "Between the two ends of its descents, Si2–O10 forms.", "unstable_mode_per_cm": "102i", "that_mode_mostly_changes": ["Si2–O10"], "free_energy_at_25_C_kJ_per_mol": {"ωB97M-V": 42.6, "PBE0-D3(BJ)": 44.6, "r²SCAN-D4": 39.4, "LC-ωPBE-D3(BJ)": 44.4, "CCSD(T)": 50.6, "ωB97M-V in C-PCM": 45.2}, "energy_without_thermal_terms_by_ωB97M-V_kJ_per_mol": -15.3, "centre": "Si2", "centre's_charge": 1.91, "centre's_neighbours": [{"atoms": "Si2–N5", "group": "NH(Si), which leaves", "length_ang": 1.705, "bond_order": 0.79, "charge": -1.2, "hydrogen_bonds_accepted": 0}, {"atoms": "Si2–O1", "group": "OH", "length_ang": 1.646, "bond_order": 0.75, "charge": -0.91, "hydrogen_bonds_accepted": 0, "angle_from_the_leaving_atom": 121}, {"atoms": "Si2–O3", "group": "OH", "length_ang": 1.666, "bond_order": 0.69, "charge": -0.88, "hydrogen_bonds_accepted": 1, "angle_from_the_leaving_atom": 118}, {"atoms": "Si2–F4", "group": "F", "length_ang": 1.657, "bond_order": 0.55, "charge": -0.61, "hydrogen_bonds_accepted": 0, "angle_from_the_leaving_atom": 97}, {"atoms": "Si2–O10", "group": "OH₂", "length_ang": 2.258, "bond_order": 0.22, "charge": -0.73, "hydrogen_bonds_accepted": 0, "angle_from_the_leaving_atom": 85}]}, {"from": "an adduct", "to": "an adduct", "point": "saddle 5", "what": "Between the two ends of its descents, H13 moves from F7 to N5.", "unstable_mode_per_cm": "507i", "that_mode_mostly_changes": ["N5–H13", "F7–H13"], "free_energy_at_25_C_kJ_per_mol": {"ωB97M-V": 45.9, "PBE0-D3(BJ)": 44.2, "r²SCAN-D4": 36.5, "LC-ωPBE-D3(BJ)": 42.0, "CCSD(T)": 53.8, "ωB97M-V in C-PCM": 52.2}, "energy_without_thermal_terms_by_ωB97M-V_kJ_per_mol": -12.0, "centre": "Si2", "centre's_charge": 1.9, "centre's_neighbours": [{"atoms": "Si2–N5", "group": "NH₂(Si), which leaves", "length_ang": 1.805, "bond_order": 0.6, "charge": -1.07, "hydrogen_bonds_accepted": 0}, {"atoms": "Si2–O1", "group": "OH", "length_ang": 1.657, "bond_order": 0.74, "charge": -0.91, "hydrogen_bonds_accepted": 0, "angle_from_the_leaving_atom": 118}, {"atoms": "Si2–O3", "group": "OH", "length_ang": 1.655, "bond_order": 0.74, "charge": -0.91, "hydrogen_bonds_accepted": 0, "angle_from_the_leaving_atom": 117}, {"atoms": "Si2–F4", "group": "F", "length_ang": 1.694, "bond_order": 0.5, "charge": -0.63, "hydrogen_bonds_accepted": 0, "angle_from_the_leaving_atom": 91}, {"atoms": "Si2–O10", "group": "OH₂", "length_ang": 1.889, "bond_order": 0.41, "charge": -0.73, "hydrogen_bonds_accepted": 0, "angle_from_the_leaving_atom": 89}], "other_changing_bonds": [{"atoms": "N5–H13", "length_ang": 1.276, "bond_order": 0.44}, {"atoms": "F7–H13", "length_ang": 1.168, "bond_order": 0.38}], "other_imaginary_modes_counted_as_real_per_cm": ["57i"]}, {"from": "an adduct", "to": "an adduct", "point": "saddle 6", "what": "Between the two ends of its descents, H20 moves from O9 to F7.", "unstable_mode_per_cm": "63i", "that_mode_mostly_changes": ["O9–H20", "F7–H20"], "free_energy_at_25_C_kJ_per_mol": {"ωB97M-V": 24.9, "PBE0-D3(BJ)": 25.5, "r²SCAN-D4": 17.5, "LC-ωPBE-D3(BJ)": 23.1, "CCSD(T)": 30.3, "ωB97M-V in C-PCM": 24.8}, "energy_without_thermal_terms_by_ωB97M-V_kJ_per_mol": -38.4, "centre": "Si2", "centre's_charge": 1.92, "centre's_neighbours": [{"atoms": "Si2–N5", "group": "NH₂(Si), which leaves", "length_ang": 1.974, "bond_order": 0.43, "charge": -0.94, "hydrogen_bonds_accepted": 0}, {"atoms": "Si2–O1", "group": "OH", "length_ang": 1.657, "bond_order": 0.72, "charge": -0.91, "hydrogen_bonds_accepted": 0, "angle_from_the_leaving_atom": 86}, {"atoms": "Si2–O3", "group": "OH", "length_ang": 1.657, "bond_order": 0.73, "charge": -0.92, "hydrogen_bonds_accepted": 0, "angle_from_the_leaving_atom": 86}, {"atoms": "Si2–F4", "group": "F", "length_ang": 1.639, "bond_order": 0.58, "charge": -0.6, "hydrogen_bonds_accepted": 0, "angle_from_the_leaving_atom": 87}, {"atoms": "Si2–O9", "group": "OH₂", "length_ang": 1.766, "bond_order": 0.55, "charge": -0.8, "hydrogen_bonds_accepted": 0, "angle_from_the_leaving_atom": 179}], "other_changing_bonds": [{"atoms": "F7–H20", "length_ang": 1.148, "bond_order": 0.4}, {"atoms": "O9–H20", "length_ang": 1.194, "bond_order": 0.43}]}, {"from": "the reactants' complex", "to": "an adduct", "point": "saddle 7", "what": "Between the two ends of its descents, Si2–O9 forms.", "unstable_mode_per_cm": "157i", "that_mode_mostly_changes": ["Si2–O9"], "free_energy_at_25_C_kJ_per_mol": {"ωB97M-V": 59.5, "PBE0-D3(BJ)": 62.2, "r²SCAN-D4": 55.4, "LC-ωPBE-D3(BJ)": 59.9, "CCSD(T)": 68.7, "ωB97M-V in C-PCM": 61.4}, "energy_without_thermal_terms_by_ωB97M-V_kJ_per_mol": -14.1, "centre": "Si2", "centre's_charge": 1.93, "centre's_neighbours": [{"atoms": "Si2–N5", "group": "NH₂(Si), which leaves", "length_ang": 1.834, "bond_order": 0.55, "charge": -0.97, "hydrogen_bonds_accepted": 0}, {"atoms": "Si2–O1", "group": "OH", "length_ang": 1.621, "bond_order": 0.81, "charge": -0.91, "hydrogen_bonds_accepted": 0, "angle_from_the_leaving_atom": 117}, {"atoms": "Si2–O3", "group": "OH", "length_ang": 1.617, "bond_order": 0.82, "charge": -0.93, "hydrogen_bonds_accepted": 0, "angle_from_the_leaving_atom": 114}, {"atoms": "Si2–F4", "group": "F", "length_ang": 1.64, "bond_order": 0.57, "charge": -0.61, "hydrogen_bonds_accepted": 0, "angle_from_the_leaving_atom": 95}, {"atoms": "Si2–O9", "group": "OH₂", "length_ang": 2.263, "bond_order": 0.22, "charge": -0.75, "hydrogen_bonds_accepted": 0, "angle_from_the_leaving_atom": 77}]}, {"from": "intermediate 1", "to": "intermediate 3", "point": "saddle 8", "what": "Between the two ends of its descents, H17 moves from O8 to O3 and H21 moves from O9 to O8.", "unstable_mode_per_cm": "579i", "that_mode_mostly_changes": ["O8–H21", "O9–H21"], "free_energy_at_25_C_kJ_per_mol": {"ωB97M-V": 20.7, "PBE0-D3(BJ)": 21.5, "r²SCAN-D4": 9.8, "LC-ωPBE-D3(BJ)": 21.5, "CCSD(T)": 29.1, "ωB97M-V in C-PCM": 27.7}, "energy_without_thermal_terms_by_ωB97M-V_kJ_per_mol": -34.4, "centre": "Si2", "centre's_charge": 1.91, "centre's_neighbours": [{"atoms": "Si2–N5", "group": "NH(Si), which leaves", "length_ang": 1.728, "bond_order": 0.76, "charge": -1.19, "hydrogen_bonds_accepted": 0}, {"atoms": "Si2–O1", "group": "OH", "length_ang": 1.709, "bond_order": 0.63, "charge": -0.87, "hydrogen_bonds_accepted": 1, "angle_from_the_leaving_atom": 123}, {"atoms": "Si2–O3", "group": "OH", "length_ang": 1.691, "bond_order": 0.66, "charge": -0.88, "hydrogen_bonds_accepted": 1, "angle_from_the_leaving_atom": 123}, {"atoms": "Si2–F4", "group": "F", "length_ang": 1.739, "bond_order": 0.46, "charge": -0.65, "hydrogen_bonds_accepted": 0, "angle_from_the_leaving_atom": 89}, {"atoms": "Si2–F7", "group": "F", "length_ang": 1.708, "bond_order": 0.48, "charge": -0.66, "hydrogen_bonds_accepted": 0, "angle_from_the_leaving_atom": 92}], "other_changing_bonds": [{"atoms": "O3–H17", "length_ang": 1.58, "bond_order": 0.16}, {"atoms": "O8–H17", "length_ang": 1.021, "bond_order": 0.67}, {"atoms": "O8–H21", "length_ang": 1.228, "bond_order": 0.4}, {"atoms": "O9–H21", "length_ang": 1.194, "bond_order": 0.43}], "other_imaginary_modes_counted_as_real_per_cm": ["83i"]}], "net_reaction": {"about": "That bond's reaction with the neutral reagent, between separate molecules in the continuum with no explicit water, each at 1 mol/L but for water, which is pure. Against eight measured equilibria, ωB97M-V's net reactions are 28 kJ/mol (109%) too favourable for the four in which HF replaces a borate's OH, and 6 (47%) off on average for the rest. Against the NBS tables (Wagman et al., J. Phys. Chem. Ref. Data 11, Suppl. 2, 1982), ωB97M-V in SMD hydrates a lone HF 14 kJ/mol (43%) too weakly, and a water 4 kJ/mol (16%) too strongly, which by itself makes the side with HF too high.", "smiles": "F + O[Si](O)(F)N[SiH3] >> N[SiH3] + O[Si](O)(F)F", "free_energy_at_25_C_kJ_per_mol": {"ωB97M-V": -64.5, "PBE0-D3(BJ)": -61.2, "r²SCAN-D4": -70.2, "LC-ωPBE-D3(BJ)": -59.4, "CCSD(T)": -65.1, "ωB97M-V in C-PCM": -66.2}, "energy_without_thermal_terms_by_ωB97M-V_kJ_per_mol": -56.2}, "other_saddles_or_held_points": {"about": "These are the structures' own B3LYP-D4 energies, with no thermal terms, above the reactants' complex. None is on the paths above.", "list": [{"between": ["the reactants' complex", "intermediate 2"], "is_a_saddle": true, "energy_kJ_per_mol": 32.8, "changing_bonds_ang": ["Si–F 2.55"]}, {"between": ["the reactants' complex", "intermediate 3"], "is_a_saddle": true, "energy_kJ_per_mol": 38.4, "changing_bonds_ang": ["Si–F 2.26", "F–H 1.24", "O–H 1.12", "O–H 1.03", "O–H 1.53"]}]}, "starts_in_the_search": 8949, "series": ["Si–NHSiH₃, with OH or F on the centre, in which what changes is the number of F groups on the centre", "Si(OH)₂F–NHSiH₃ with each etchant"], "structures_ang": {"the separate cluster": ["O 1.959 0.740 -1.423", "Si 1.057 0.473 -0.090", "O 0.198 1.749 0.450", "F 2.207 0.160 1.001", "N -0.049 -0.793 -0.254", "Si -1.603 -1.010 0.503", "H 1.513 0.942 -2.260", "H 0.645 2.540 0.787", "H 0.229 -1.545 -0.888", "H -1.541 -0.565 1.915", "H -2.675 -0.238 -0.178", "H -1.939 -2.452 0.436"], "the reactants' complex": ["O -0.337 1.776 1.777", "Si -1.078 0.362 1.512", "O -2.042 0.284 0.213", "F -2.085 0.226 2.769", "N 0.008 -0.967 1.509", "Si -0.312 -2.551 0.827", "F 0.544 3.208 -0.239", "O 2.361 -0.222 -0.109", "O 1.199 1.520 -1.747", "O -1.066 0.107 -2.294", "H 0.016 2.322 1.028", "H -1.687 0.233 -0.711", "H 1.596 -0.432 0.474", "H -1.565 -3.154 1.349", "H -0.432 -2.429 -0.645", "H 0.835 -3.420 1.174", "H 0.625 -0.998 2.327", "H 3.017 0.188 0.476", "H -0.880 -0.820 -2.517", "H 1.701 0.868 -1.175", "H 0.847 2.438 -0.966", "H -1.648 0.430 -3.002", "H 0.384 1.033 -2.030"], "saddle 1": ["O -1.152 1.341 -1.296", "Si -0.969 -0.220 -1.769", "O -2.350 -1.090 -1.958", "F -0.622 0.048 -3.341", "N 0.454 -1.041 -1.255", "Si 0.681 -2.142 0.084", "F -1.534 -0.637 0.472", "O -1.004 0.726 2.333", "O 2.138 1.225 -0.449", "O 0.805 2.342 1.604", "H -1.372 1.488 -0.365", "H -2.758 -1.359 -1.120", "H 1.059 -1.272 -2.048", "H -0.402 -3.141 0.239", "H 1.928 -2.882 -0.249", "H 0.913 -1.444 1.367", "H -1.246 0.070 1.474", "H -0.258 1.391 2.043", "H -0.642 0.178 3.051", "H 2.998 0.858 -0.191", "H 1.603 0.448 -0.732", "H 1.314 1.951 0.840", "H 0.416 3.163 1.265"], "intermediate 1": ["O 0.596 1.576 -1.121", "Si 0.368 -0.097 -1.211", "O 1.366 -0.987 -0.151", "F 1.536 -0.240 -2.466", "N -0.853 -0.844 -2.172", "Si -2.488 -1.180 -1.731", "F -0.773 0.051 0.092", "O 1.563 2.421 1.304", "O 1.663 0.023 2.191", "O -0.816 -0.367 2.772", "H 1.215 1.910 -1.788", "H 2.194 -1.284 -0.557", "H -0.577 -1.119 -3.112", "H -2.611 -2.106 -0.575", "H -3.129 -1.833 -2.904", "H -3.277 0.038 -1.407", "H 1.624 -0.448 1.277", "H 1.161 2.217 0.420", "H 0.917 2.983 1.761", "H 1.660 1.026 1.942", "H 0.738 -0.160 2.584", "H -1.015 -0.315 1.812", "H -1.060 -1.266 3.041"], "saddle 2": ["O 0.922 -0.473 1.689", "Si 1.266 0.642 0.479", "O 2.686 1.508 0.456", "F 0.453 1.836 1.400", "N 0.050 0.862 -0.831", "Si -0.881 2.368 -0.961", "F 2.028 -0.592 -0.470", "O 0.437 -2.798 -1.101", "O -1.541 -1.102 -0.629", "O -1.771 -1.027 1.993", "H 1.288 -1.355 1.526", "H 2.641 2.348 0.936", "H 0.455 0.603 -1.737", "H -0.029 3.570 -0.823", "H -1.961 2.371 0.048", "H -1.483 2.359 -2.317", "H 1.128 -2.114 -0.979", "H 0.540 -3.106 -2.015", "H -0.919 -1.862 -0.844", "H -1.756 -1.178 0.353", "H -0.841 -0.170 -0.714", "H -1.904 -1.861 2.471", "H -0.808 -0.830 2.070"], "intermediate 2": ["O 0.379 0.493 -0.101", "Si 1.331 0.423 1.241", "O 0.759 0.557 2.794", "F 2.869 -0.106 1.041", "N 0.816 -1.489 1.383", "Si -0.856 -1.846 1.978", "F 1.821 2.034 1.151", "O -1.699 1.129 -3.206", "O -0.134 2.677 -1.562", "O -1.091 -1.122 -1.717", "H 1.494 -1.947 2.005", "H 0.808 1.445 3.177", "H 0.972 -1.924 0.466", "H -0.773 -1.982 3.444", "H -1.279 -3.121 1.359", "H -1.751 -0.749 1.571", "H 0.626 3.032 -2.048", "H -1.506 0.261 -2.774", "H -1.380 1.034 -4.117", "H -0.680 2.203 -2.238", "H 0.284 1.364 -0.574", "H -0.506 -1.754 -2.162", "H -0.502 -0.610 -1.111"], "saddle 3": ["O -0.823 2.047 -0.330", "Si 0.749 2.002 -0.733", "O 1.331 1.022 -1.890", "F 1.811 2.548 0.373", "N 0.932 0.126 0.707", "Si 0.755 0.476 2.434", "F 0.773 3.395 -1.613", "O -2.169 0.003 0.779", "O -1.398 -2.214 -0.714", "O 1.054 -1.655 -1.939", "H -1.288 1.280 0.096", "H 1.243 0.034 -1.847", "H 1.870 -0.227 0.498", "H -0.183 1.602 2.627", "H 0.249 -0.711 3.165", "H 2.095 0.841 2.945", "H 0.284 -0.593 0.378", "H -2.017 -0.811 0.243", "H -3.124 0.165 0.736", "H -1.295 -2.979 -0.124", "H -2.064 -2.494 -1.363", "H 1.035 -1.954 -2.860", "H 0.176 -1.904 -1.568"], "the products' complex": ["O -3.035 1.520 0.349", "Si -1.365 1.521 0.415", "O -0.565 0.764 1.690", "F -1.352 3.026 1.274", "N 0.633 -1.642 1.021", "Si -0.547 -2.728 0.150", "F -1.336 0.037 -0.415", "O 1.220 0.732 -2.380", "O -0.467 2.203 -0.836", "O 2.642 -0.926 -0.770", "H -3.437 2.295 0.767", "H 1.446 -1.380 0.398", "H 0.195 -0.735 1.327", "H -0.039 -4.095 0.390", "H -0.492 -2.390 -1.280", "H -1.870 -2.539 0.768", "H 1.747 1.359 -2.898", "H 0.611 1.293 -1.835", "H 2.175 -0.281 -1.364", "H 1.028 -2.084 1.860", "H -0.323 1.340 2.429", "H -0.231 3.131 -0.697", "H 3.361 -0.422 -0.360"], "intermediate 3": ["O 1.191 0.829 0.108", "Si -0.477 0.945 0.219", "O -0.600 -0.628 -0.789", "F -0.404 2.417 1.066", "N -1.405 0.209 1.458", "Si -1.850 0.901 2.982", "F -1.183 1.678 -1.065", "O 0.618 -2.738 0.203", "O 2.571 0.372 -2.239", "O 0.225 -0.528 -3.258", "H 1.661 1.534 0.579", "H -0.336 -0.574 -1.766", "H -1.744 -0.737 1.293", "H -2.589 -0.151 3.729", "H -2.738 2.084 2.853", "H -0.673 1.306 3.793", "H -0.141 -1.436 -0.402", "H 0.108 -3.154 0.917", "H 1.457 -2.480 0.618", "H 2.145 0.509 -1.359", "H 3.220 -0.335 -2.101", "H 1.134 -0.191 -3.047", "H -0.192 0.167 -3.791"], "saddle 4": ["O 1.429 1.697 -2.258", "Si 0.654 1.344 -0.848", "O 1.632 1.218 0.494", "F 0.077 2.873 -0.579", "N -0.848 0.539 -0.837", "Si -2.392 1.229 -0.450", "F -0.268 -2.628 -0.793", "O 0.975 -0.638 2.431", "O -0.852 -2.289 1.485", "O 1.540 -0.700 -1.222", "H 1.880 0.953 -2.682", "H -0.872 -0.464 -1.011", "H -0.550 -2.489 0.221", "H -2.818 2.265 -1.426", "H -3.375 0.118 -0.475", "H -2.409 1.853 0.898", "H 1.761 2.049 0.978", "H 1.784 -1.115 2.672", "H 1.250 0.005 1.734", "H -1.711 -1.842 1.550", "H -0.173 -1.649 1.863", "H 2.322 -0.845 -0.666", "H 0.962 -1.486 -1.079"], "saddle 5": ["O 0.832 1.724 -1.428", "Si 0.512 1.163 0.097", "O 1.578 1.219 1.363", "F -0.214 2.604 0.614", "N -1.029 0.261 0.359", "Si -2.580 1.144 0.453", "F -0.809 -1.069 2.397", "O 1.230 -2.363 1.287", "O 0.612 -1.338 -2.843", "O 1.327 -0.441 -0.481", "H 0.513 2.622 -1.599", "H -1.110 -0.508 -0.316", "H -0.918 -0.406 1.442", "H -2.726 2.094 -0.670", "H -3.633 0.106 0.360", "H -2.666 1.828 1.757", "H 2.263 0.537 1.395", "H 2.013 -2.378 1.859", "H 0.501 -1.991 1.844", "H 0.772 -0.678 -3.537", "H 1.114 -2.120 -3.125", "H 1.337 -1.220 0.166", "H 1.080 -0.788 -1.394"], "saddle 6": ["O -1.405 0.634 -0.231", "Si -0.382 -0.670 -0.228", "O -0.614 -2.016 0.710", "F 0.749 -0.796 -1.407", "N -1.650 -1.488 -1.501", "Si -3.413 -1.383 -1.092", "F 0.387 2.338 1.400", "O 3.023 2.880 1.000", "O 0.765 0.087 0.881", "O 3.389 0.192 0.520", "H -1.139 1.416 0.282", "H -0.136 -2.008 1.552", "H -1.371 -2.468 -1.630", "H -4.073 -2.545 -1.727", "H -3.561 -1.442 0.373", "H -3.921 -0.121 -1.659", "H 2.049 2.819 1.131", "H 3.139 3.440 0.217", "H 3.393 1.168 0.686", "H 0.597 1.230 1.181", "H -1.496 -1.052 -2.419", "H 1.748 -0.026 0.727", "H 3.921 -0.191 1.234"], "saddle 7": ["O -1.288 -0.200 -1.887", "Si 0.060 -0.841 -1.253", "O 1.568 -0.427 -1.667", "F -0.029 -2.289 -2.017", "N -0.071 -1.549 0.434", "Si -1.342 -0.925 1.603", "F 2.616 1.164 0.027", "O 2.412 -0.951 1.555", "O 0.090 0.992 0.074", "O -1.754 2.441 -1.352", "H -1.526 0.744 -1.734", "H 2.066 0.238 -1.101", "H -0.148 -2.572 0.351", "H -1.926 -2.153 2.182", "H -0.651 -0.136 2.635", "H -2.357 -0.168 0.856", "H 2.342 -0.704 2.489", "H 2.599 -0.102 1.068", "H -2.600 2.727 -0.973", "H 1.047 1.275 0.161", "H 0.871 -1.384 0.901", "H -0.425 1.740 -0.296", "H -1.554 3.080 -2.055"], "saddle 8": ["O 0.500 1.334 -1.199", "Si 0.687 0.165 0.033", "O -0.747 -0.219 0.841", "F 0.409 -1.095 -1.133", "N 2.207 -0.556 0.427", "Si 2.891 -1.999 -0.225", "F 0.935 1.449 1.132", "O -2.290 1.840 1.157", "O -1.254 3.148 -0.591", "O -2.256 -2.349 -0.041", "H 0.324 0.949 -2.070", "H -1.246 -0.994 0.490", "H 2.759 -0.080 1.137", "H 3.158 -1.926 -1.686", "H 4.198 -2.209 0.457", "H 2.064 -3.211 0.011", "H -1.742 0.980 1.100", "H -1.724 -2.915 -0.623", "H -3.204 1.607 0.924", "H -0.823 3.939 -0.225", "H -1.815 2.560 0.284", "H -2.516 -2.932 0.690", "H -0.514 2.515 -0.889"]}, "run_times": ["search by a learned potential (OrbMol-v2) plus a model of solvation, 4 runs (11 to 23 atoms): 90 to 1,222 s each on 16 vCPUs (AMD EPYC).", "convergence of saddles, with the descents to their ends, by B3LYP-D4 in C-PCM water, in PySCF, 12 runs (23 atoms): 202 to 832 s each on 8 vCPUs (AMD EPYC, Intel Xeon).", "relaxation of the lowest candidates by B3LYP-D4 in C-PCM water, in PySCF, 5 runs (23 atoms): 294 to 506 s each on 8 vCPUs (AMD EPYC).", "vibrations by B3LYP-D4 in C-PCM water, in PySCF, 13 runs (23 atoms): 422 to 987 s each on 16 vCPUs (AMD EPYC, Intel Xeon).", "def2-TZVPD single points in PySCF, in four functionals in SMD water, and in ωB97M-V also in C-PCM and a vacuum, 22 runs (2 to 23 atoms): 11 to 988 s each on 4 vCPUs (AMD EPYC, Intel Xeon).", "relaxation of the lowest candidates by B3LYP-D4 in C-PCM water, in PySCF, 9 runs (2 to 12 atoms): 12 to 185 s each on 4 vCPUs (AMD EPYC, Intel Xeon).", "vibrations by B3LYP-D4 in C-PCM water, in PySCF, 6 runs (2 to 12 atoms): 7 to 370 s each on 4 vCPUs (AMD EPYC, Intel Xeon).", "search by a learned potential (OrbMol-v2) plus a model of solvation, 3 runs (2 to 7 atoms): 11 to 118 s each on 4 vCPUs (AMD EPYC)."]}